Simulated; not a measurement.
{"formula": "Na2O", "space_group": "Fm-3m", "property": "band gap under pressure", "method": {"name": "r²SCAN, from cells of slightly less and more volume with the shape and atoms relaxed, at 0 K", "program": "dft", "known_error": "In our tests of r²SCAN on nine mostly stiff crystals without moments, the gap's dE/d ln V was on average 1.0 eV from the measured one and its dE/dP 7 meV per GPa, though a soft crystal's error per GPa can be many times that."}, "notes": ["The remaining notes are on the crystal's structure and ground state.", "The gap in r²SCAN is typically 20 to 30% too narrow, by our tests."], "structure": {"cell": {"a": 5.498}, "sites": [["Na", "8c", 0.25, 0.25, 0.25], ["O", "4a", 0, 0, 0]], "relaxed_in": "r²SCAN", "starting_structure": "a measured one from the Crystallography Open Database"}, "values": {"gap_slope_with_pressure_meV_per_GPa": 77.2, "gap_slope_with_log_volume_eV": -4.06, "least_direct_gap_slope_with_log_volume_eV": -4.12, "hydrostatic_bulk_modulus_GPa": 52.6}, "measured": ["Measured: bulk modulus 55.6 GPa (synchrotron powder X-ray diffraction in a diamond anvil cell)."], "ground_state": {"method": "r²SCAN", "program": "dft", "energy_above_hull_meV_per_atom": 0, "band_gap_eV": 2.62, "magnetic_order": "none"}, "notes_on_the_results": {"notes": ["With 2% less and more volume (steps of 0.02 in ln V), and the shape and atoms relaxed, the pressure changes by +1.10 and −1.01 GPa, which is a bulk modulus of 52.6 GPa.", "The r²SCAN gap changes by +82 meV when squeezed and by −80 meV when stretched, so dE/d ln V is −4.06 eV and dE/dP is 77.2 meV per GPa.", "The least direct gap changes by +83 meV when squeezed and by −82 meV when stretched, so its dE/d ln V is −4.12 eV and its dE/dP is 78.4 meV per GPa."]}, "run_times": {"this_property": ["r²SCAN relaxation in a fixed cell, 3 runs (3 atoms, 1,024 k-points, 1 step): 5 to 6 s each on 4 vCPUs (AMD EPYC), summing to 16 s.", "r²SCAN single point with band energies, 3 runs (3 atoms, 6×6×6 k-mesh, bands at 33 k-points): 3 to 4 s each on 4 vCPUs (AMD EPYC), summing to 10 s.", "Together these used 1.7 vCPU-minutes."]}}